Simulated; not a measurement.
{"formula": "Cs2SrPuO4", "space_group": "P2/m", "property": "magnetic ordering temperature, exchange couplings and magnons", "method": {"name": "r²SCAN+U (U = 1 eV on Pu) fit to collinear orders' energies, with a classical Monte Carlo", "program": "The DFT code and UppASD 6.0.2", "known_error": "Our tests had too few crystals with such spins to give its error."}, "notes": ["The couplings are from the energies of collinear orders, with the relaxed crystal held. 16 runs were made, in cells of up to 32 atoms. The k-meshes have 18 to 36 points.", "The Curie–Weiss temperature is much rougher than an ordering temperature, and can have the wrong sign where couplings compete.", "With the same couplings, quantum spins S would have mean-field and Curie–Weiss temperatures (S + 1)/S times as large as these classical ones.", "With a U the couplings and magnons may still be too strong. Classical spins order too low, which can hide that in the temperature.", "The remaining notes are on the crystal's structure and ground state.", "With spin–orbit coupling a gap in r²SCAN+U is usually too narrow, so it needn't be nearer the real one than the gap without.", "r²SCAN+U can choose the wrong magnetic order, or give one to a crystal that really has none."], "caution": "Some of these results are doubtful; see the notes after them.", "values": {"neel_temperature_K": null}, "structure": {"cell": {"a": 6.376, "b": 3.679, "c": 7.187, "beta": 107.88}, "sites": [["Cs", "1a", 0, 0, 0], ["Cs", "1e", 0.5, 0.5, 0], ["Sr", "1f", 0, 0.5, 0.5], ["Pu", "1g", 0.5, 0, 0.5], ["O", "2m", 0.2646, 0, 0.6655], ["O", "2n", 0.2994, 0.5, 0.329]], "relaxed_in": "r²SCAN+U (U = 1 eV on Pu)", "starting_structure": "a calculated one from the Alexandria database"}, "ground_state": {"method": "r²SCAN+U", "program": "dft", "energy_above_hull_meV_per_atom": 0, "magnetic_order": "antiferromagnetic"}, "notes_on_the_results": {"notes": ["Because of the f moments of Pu, none of the figures below is given as a value.", "They are fitted to E = −Σ J e·e over pairs of unit vectors, so a positive J favours parallel spins. There are 5 couplings, out to 7.4 Å, which take in those of longer bonds. Of the couplings, 1 is too small to tell from none, and taken as none. The fit misses the energies by 0.01 meV per spin, where those energies span 2.9 meV per spin. The spins are Pu 4.0 μB, by the orders' net moments. Spin–orbit coupling is left out, and the functional describes the f moments of Pu badly, so what follows may be far from the truth.", "The chief couplings in meV, each with the first atom's number of such neighbours and how their spins lie: Pu–Pu −1.37 (2 at 3.68 Å, opposed), −0.05 (2 at 6.38 Å, opposed), +0.09 (2 at 7.36 Å, parallel), +0.03 (4 at 7.36 Å, parallel).", "All of one atom's couplings add up to: Pu +3.14 meV. In such a sum each counts as positive where it favours this order. In the model, parallel spins lie 2.8 meV per spin above this order, with the structure held.", "In the model this order is stable against every small turn, so no spiral, canting or other order lies lower.", "In a classical Monte Carlo (UppASD) it orders at 3.1 K, against 12 K in mean field. In one direction its order has next to no stiffness, since its layers or chains are hardly coupled or since couplings cancel, and a lone layer or chain of such spins never quite orders. So the Monte Carlo's figure is only an estimate: the temperature at which the order spreads across the finite sample that was simulated, or across one of its layers. Whether and where the real crystal orders would depend on its anisotropy and on quantum fluctuations, which are left out. The Curie–Weiss temperature is −9.8 K for these classical spins.", "Magnons, by UppASD's linear spin-wave theory without anisotropy: their band is 1.7 meV wide, and long waves travel at 0.89 km/s in the fastest direction. The long waves' speed in the slowest direction couldn't be settled.", "The remaining notes are on the crystal's structure and ground state.", "The ground state's moments on plutonium are the spins alone, without the orbital moments that spin–orbit coupling brings. The real moments on plutonium, and their order, may be quite different, or they may vanish."]}, "run_times": {"this_property": ["r²SCAN+U single point, 12 runs (16 atoms, spin-polarised): from 36 s (3×3×3 k-mesh) to 81 s (30 k-points) on 4 vCPUs (Intel Xeon), summing to 12 min.", "r²SCAN+U single point, 4 runs (32 atoms, spin-polarised): from 24 s (24 k-points) to 59 s (18 k-points) on 16 vCPUs, summing to 3.0 min.", "UppASD, classical Heisenberg Monte Carlo temperature scan with the model's ground state and spin waves (2 spins and 10 couplings per cell, supercells of some thousands of spins): 21 s on 16 vCPUs (AMD EPYC).", "Together these used 1.7 vCPU-hours."]}}